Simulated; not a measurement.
{"formula": "Sr2PtGa3", "space_group": "P-6m2", "property": "surface energy and work function", "of": {"face": "(1 0 -1 0)", "terminations": ["2 Sr, with PtGa at 1.24 Å beneath it as cut", "2 Ga, with PtGa at 1.24 Å beneath it as cut"]}, "method": {"name": "r²SCAN on a slab", "program": "dft", "known_error": "In our r²SCAN tests, work functions were 0.2 eV too low on average and up to 0.7 (37 faces of 16 crystals), and five elements' mean surface energies within 21% of measurement; compounds' are untested."}, "notes": ["The surface stress is rough: in our test on one face of a metal, it went from 0.8 to 1.9 N/m with the mesh and the thickness.", "The cut breaks 24.8 Sr–Ga (3.37 to 3.46 Å), 5.0 Sr–Pt (3.37 Å), 2.5 Ga–Ga (2.49 Å) and 2.5 Pt–Ga (2.49 Å) bonds per nm², for the two new faces together.", "The slab's two sides differ, so its energy and stress are their means, and any pair of numbers is in the order of the terminations.", "The slab is bare and stoichiometric. A learned potential (PET-OMat) chose its cut and starting positions, from which r²SCAN relaxed it, with its middle held. A reconstruction may have been missed, and no other thickness was tried.", "The values leave out spin–orbit coupling."], "values": {"mean_surface_energy_J_per_m2": 1.05, "work_function_eV": [2.43, 4.04], "mean_tensile_surface_stress_averaged_over_directions_N_per_m": 1.2, "outer_atoms_move_out_from_slab_middle_A": [{"Sr": -0.14}, {"Ga": -0.13}]}, "structure": {"cell": {"a": 4.308, "c": 9.36}, "sites": [["Sr", "2g", 0, 0, 0.2426], ["Pt", "1c", "1/3", "2/3", 0], ["Ga", "1d", "1/3", "2/3", 0.5], ["Ga", "1e", "2/3", "1/3", 0], ["Ga", "1f", "2/3", "1/3", 0.5]], "relaxed_in": "r²SCAN", "starting_structure": "a calculated one, made by putting other elements into a structure from the Materials Project or the Crystallography Open Database and relaxing it with the learned potential PET-OMat", "slab": {"atoms": 24, "thickness_A": 14.9, "surface_cell": {"a": 4.31, "b": 9.36, "gamma": 90.0}}}, "ground_state": {"method": "r²SCAN", "program": "dft", "energy_above_hull_meV_per_atom": 21, "magnetic_order": "none"}, "notes_on_the_results": {"notes": ["Another cut of this face gives 0.99 J/m², as the mean of its two sides."]}, "run_times": {"this_property": ["The learned potential PET-OMat, first guess at the structure, which DFT may not use (6 atoms): 8 s on 4 vCPUs (AMD EPYC).", "The learned potential PET-OMat, screening and relaxations of candidate slabs, 3 runs (at most 112 atoms): from 61 s (1 face) to 3.1 min (13 faces) on 16 vCPUs, summing to 5.2 min.", "r²SCAN relaxation in a fixed cell, 4 runs (cell with vacuum): from 30 s (12 atoms, 81 k-points, 4 steps) to 1.7 min (30 atoms, 36 k-points, 4 steps) on 16 vCPUs (Intel Xeon), summing to 4.9 min.", "r²SCAN single point, 4 runs: from 22 s (6 atoms, 1,183 k-points) to 3.4 min (6 atoms, 1,495 k-points) on 4 vCPUs (Intel Xeon), summing to 6.1 min.", "r²SCAN single point, 3 runs (cell with vacuum): from 87 s (24 atoms, 78 k-points) to 2.1 min (30 atoms, 65 k-points) on 16 vCPUs (Intel Xeon), summing to 5.3 min.", "Together these used 4.5 vCPU-hours.", "These runs were for 4 cuts of its faces together."]}}